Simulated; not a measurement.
{"material": "Cmcm ZrSi₂(021) on Fm-3m NbN(100)", "family": "joints between two conductors", "design": {"substrate": "NbN", "film": "ZrSi2", "fit": 1}, "method": "One abrupt interface between two stoichiometric slabs in vacuum, at 0 K, with the film strained to the substrate. Indices are on the axes of each space group's standard setting. Each crystal was relaxed beforehand in r²SCAN+rVV10 in VASP. The learned potential PET-MAD ranked its faces and endings, and with D3 chose the arrangement, and but for magnetic metals and some other magnets set the film's thinning and inner displacements and each slab's far face, which DFT holds as they are. r²SCAN+rVV10 in our DFT code (PAW, 480 eV, dipole correction) relaxed up to 6 Å on each side of the interface, and the same atoms of each slab alone, for up to three pairs of endings. The values are those of the pair with the highest work of separation less the cost of its two cuts, which is the potential's less what the bare slabs gain in DFT.", "check_against_measurements": {"summary": "The works were compared with published values for 30 pairs. The 6 pairs of solid elements, whose values rest on estimated surface energies, were 0.27 J/m² off (root mean square), but the 24 of a metal on a carbide, nitride or boride, mostly measured as liquid drops and then raised by 28% (the median by which the solid metals' calculated surface energies exceed their liquids' measured surface tensions), were 1.3 J/m² too high on average, and their differences hardly beat predicting none (1.15 against 1.26 J/m²). The work functions of 41 faces, nearly all of elements, were 0.31 eV off, and 0.11 eV too low on average. Works between other compounds, and the distance, are unchecked. About a fifth of the library was added after this comparison: most of its magnets, ordered alloys and semimetals, every crystal of over 24 atoms, and those with Pr, Nd or a noble gas.", "properties": {"work of separation": {"bar": "missed, with an error in a change of 1.18 J/m², against a bar of 0.45 and 1.44 for predicting no change", "least_change_taken_as_resolved": "1.45 J/m²"}, "contact potential": {"bar": "missed, with an error in a change of 0.41 eV, against a bar of 0.30 and 0.82 for predicting no change", "least_change_taken_as_resolved": "0.45 eV"}}}, "warnings": ["Nothing tests how far the two crystals would react in time, or whether this interface could be grown. Other faces, endings or oxygen contents can give very different values."], "substrate": {"formula": "NbN", "space_group": "Fm-3m", "lattice_lengths_A": [4.404, 4.404, 4.404], "face": "(100)", "cells_in_the_ending": 1, "outer_planes_before_relaxing": "NbN, NbN at 2.2 Å", "on_the_relaxed_bare_face": "each element's outermost atom lies at a depth of 0.0 Å for N and 0.4 Å for Nb", "bare_work_function_eV": 3.11}, "film": {"formula": "ZrSi2", "space_group": "Cmcm", "lattice_lengths_A": [3.682, 14.811, 3.664], "face": "(021)", "cells_in_the_ending": 1, "outer_planes_before_relaxing": "Si, Si at 0.3 Å, Zr₂ at 1.2 Å, Si at 2.0 Å", "on_the_relaxed_bare_face": "each element's outermost atom lies at a depth of 0.0 Å for Si and 1.1 Å for Zr", "note": "The lattice lengths are the unstrained crystal's, and the bare levels the strained film's.", "bare_work_function_eV": 4.93}, "fit": "3 cells of ZrSi₂(021) on 10 of NbN(100), with [11-2] along [010], in 97.0 Å² and 192 atoms; the film is strained by +4.8% and +1.4% in the plane and −1.1% along its normal", "values": {"work_of_separation_J_per_m2": 1.78, "shortest_distance_across_A": 1.91, "contact_potential_eV": 1.82}, "standard_errors": {}, "definitions": {"work_of_separation_J_per_m2": "The energy to part the interface into two relaxed slabs, with the film still strained.", "shortest_distance_across_A": "The shortest distance between an atom of the substrate and one of the film.", "contact_potential_eV": "The film's work function less the substrate's, on the bare faces that join."}, "search": ["the learned potential PET-MAD, with D3's dispersion, relaxed 32 placings, and has a work of separation of 1.91 J/m² for this one", "NbN ends, before relaxing and in one cell of its face, in NbN, NbN at 2.2 Å", "ZrSi₂ ends, before relaxing and in one cell of its face, in Si, Si at 0.3 Å, Zr₂ at 1.2 Å, Si at 2.0 Å"], "other_endings": [], "bonding": "shortest distance across 1.91 Å (Si–N, the film's atom first); contacts within 1.17 times their covalent radii and 0.7 Å of both atoms' shortest: Si–N 2.1 per nm² at 1.91–1.95 Å, Zr–N 2.1 per nm² at 2.36–2.62 Å, Si–Nb 8.2 per nm² at 2.54–2.99 Å, Zr–Nb 4.1 per nm² at 3.08–3.47 Å", "structure": {"cell_A": [[-6.229, 6.229, 0.0], [-9.343, -6.229, 0.0], [0.0, 0.0, 38.4]], "symbols": "Nb N Nb N Nb N Nb N Nb N Nb N Nb N Nb N Nb N Nb N Nb N Nb N Nb N Nb N Nb N Nb N Nb N Nb N Nb N Nb N Nb N Nb N Nb N Nb N Nb N Nb N Nb N Nb N Nb N Nb N Nb N Nb N Nb N Nb N Nb N Nb N Nb N Nb N Nb N Nb N Nb N Nb N Nb N Nb N Nb N Nb N Nb N Nb N Nb N Nb N Nb N Nb N Nb N Nb N Nb N Nb N Nb N Nb N Nb N Nb N Si Si Zr Zr Si Si Si Si Zr Zr Si Si Si Si Zr Zr Si Si Si Si Zr Zr Si Si Si Si Zr Zr Si Si Si Si Zr Zr Si Si Si Si Zr Zr Si Si Si Si Zr Zr Si Si Si Si Zr Zr Si Si Si Si Zr Zr Si Si Si Si Zr Zr Si Si Si Si Zr Zr Si Si", "substrate_atoms": 120, "positions_from_the_learned_potential_A": [[-10.89, 1.56, 6.96], [-12.45, 0.0, 6.68], [-12.46, 0.0, 8.88], [-10.9, 1.56, 9.07], [-10.9, 1.56, 11.23], [-12.46, -0.0, 11.23], [-12.42, 0.2, 13.44], [-10.63, 1.56, 13.36], [-10.97, 1.61, 15.48], [-12.36, -0.06, 15.7], [-12.41, 0.13, 17.93], [-10.8, 1.61, 17.62], [-7.78, -1.56, 6.96], [-9.34, -3.11, 6.68], [-9.34, -3.11, 8.88], [-7.78, -1.56, 9.07], [-7.79, -1.56, 11.23], [-9.34, -3.11, 11.23], [-9.32, -2.89, 13.39], [-7.51, -1.55, 13.39], [-7.88, -1.55, 15.55], [-9.25, -3.21, 15.57], [-9.35, -3.08, 17.75], [-7.76, -1.62, 17.68], [-7.78, 1.56, 6.96], [-9.34, 0.0, 6.68], [-9.34, 0.0, 8.88], [-7.78, 1.56, 9.07], [-7.79, 1.56, 11.23], [-9.34, 0.0, 11.23], [-9.18, -0.1, 13.39], [-7.61, 1.53, 13.5], [-7.73, 1.7, 15.79], [-9.31, 0.12, 15.6], [-9.33, -0.15, 17.78], [-7.71, 1.32, 17.97], [-7.78, 4.67, 6.96], [-9.34, 3.12, 6.68], [-9.34, 3.12, 8.88], [-7.78, 4.67, 9.07], [-7.79, 4.67, 11.23], [-9.34, 3.11, 11.23], [-9.06, 3.16, 13.39], [-7.79, 4.92, 13.35], [-7.65, 4.64, 15.53], [-9.35, 3.18, 15.62], [-9.09, 3.04, 17.93], [-7.72, 4.81, 17.62], [-4.67, -1.56, 6.96], [-6.22, -3.11, 6.68], [-6.23, -3.11, 8.88], [-4.67, -1.56, 9.07], [-4.67, -1.56, 11.23], [-6.23, -3.11, 11.23], [-6.09, -3.22, 13.44], [-4.51, -1.62, 13.41], [-4.62, -1.41, 15.63], [-6.18, -2.99, 15.68], [-6.08, -3.02, 18.05], [-4.5, -1.6, 17.78], [-4.67, 1.56, 6.96], [-6.22, 0.0, 6.68], [-6.23, 0.0, 8.88], [-4.67, 1.56, 9.07], [-4.67, 1.56, 11.23], [-6.23, -0.0, 11.23], [-5.98, 0.05, 13.41], [-4.67, 1.79, 13.48], [-4.59, 1.49, 15.72], [-6.3, 0.03, 15.66], [-6.09, -0.07, 17.8], [-4.7, 1.62, 17.99], [-14.01, -1.56, 6.96], [-6.22, 3.12, 6.68], [-6.23, 3.12, 8.88], [-14.01, -1.56, 9.07], [-14.01, -1.56, 11.23], [-6.23, 3.11, 11.23], [-6.22, 3.32, 13.41], [-13.79, -1.55, 13.36], [-14.08, -1.42, 15.52], [-6.08, 3.1, 15.6], [-6.3, 3.13, 17.77], [-14.07, -1.44, 17.66], [-10.89, -4.67, 6.96], [-3.11, 0.0, 6.68], [-3.11, 0.0, 8.88], [-10.9, -4.67, 9.07], [-10.9, -4.67, 11.23], [-3.11, 0.0, 11.23], [-3.16, 0.19, 13.38], [-10.7, -4.67, 13.42], [-10.94, -4.56, 15.64], [-2.95, -0.01, 15.53], [-3.15, 0.05, 17.74], [-1.59, 1.57, 17.8], [-10.89, -1.56, 6.96], [-12.45, -3.11, 6.68], [-12.46, -3.11, 8.88], [-10.9, -1.56, 9.07], [-10.9, -1.56, 11.23], [-12.46, -3.11, 11.23], [-12.28, -3.13, 13.39], [-10.93, -1.39, 13.51], [-10.77, -1.58, 15.75], [-12.51, -2.99, 15.64], [-3.07, 3.05, 17.76], [-10.94, -1.6, 18.0], [-7.78, -4.67, 6.96], [-15.56, 0.0, 6.68], [-9.34, -6.23, 8.88], [-7.78, -4.67, 9.07], [-7.79, -4.67, 11.23], [-15.57, 0.0, 11.23], [-15.4, -0.01, 13.45], [-7.84, -4.51, 13.34], [-7.63, -4.69, 15.51], [-9.36, -6.09, 15.71], [-9.28, -5.95, 18.11], [-7.68, -4.58, 17.65], [-7.05, -0.88, 31.72], [-11.12, 1.92, 31.25], [-9.62, -0.37, 30.64], [-7.6, -3.52, 30.49], [-12.29, 0.3, 29.83], [-7.16, -0.73, 29.42], [-5.96, -2.62, 28.49], [-10.23, 0.58, 28.07], [-8.72, -1.77, 27.42], [-12.88, 1.24, 27.18], [-8.25, 0.96, 26.51], [-6.29, -2.08, 26.16], [-11.31, 2.25, 25.21], [-9.34, -0.79, 24.87], [-7.83, -3.14, 24.17], [-8.92, 1.9, 23.95], [-7.38, -0.42, 23.25], [-5.41, -3.5, 22.9], [-10.43, 0.85, 21.89], [-8.46, -2.14, 21.54], [-13.1, 1.6, 20.86], [-8.01, 0.67, 20.6], [-6.46, -1.72, 20.23], [-10.68, 1.37, 19.53], [-10.17, -2.96, 31.72], [-14.23, -0.16, 31.25], [-12.73, -2.44, 30.64], [-1.37, 0.63, 30.49], [-6.06, 4.46, 29.83], [-10.27, -2.81, 29.42], [-9.07, -4.69, 28.49], [-13.35, -1.49, 28.07], [-2.49, 2.38, 27.42], [-6.65, 5.39, 27.18], [-11.37, -1.12, 26.51], [-9.4, -4.15, 26.16], [-14.42, 0.17, 25.21], [-12.46, -2.87, 24.87], [-1.58, 1.01, 24.19], [-11.97, -0.15, 23.92], [-10.48, -2.48, 23.23], [-8.43, -5.56, 22.92], [-13.48, -1.24, 21.93], [-2.19, 1.99, 21.58], [-6.83, 5.76, 21.09], [-11.07, -1.51, 20.41], [-9.52, -4.02, 20.23], [-13.89, -1.24, 19.54], [-3.94, 1.2, 31.72], [-8.0, 4.0, 31.25], [-6.51, 1.71, 30.64], [-4.48, -1.44, 30.49], [-9.17, 2.38, 29.83], [-4.04, 1.35, 29.42], [-2.84, -0.54, 28.49], [-7.12, 2.66, 28.07], [-5.6, 0.31, 27.42], [-9.77, 3.31, 27.18], [-5.14, 3.03, 26.51], [-3.17, 0.0, 26.16], [-8.19, 4.32, 25.21], [-6.23, 1.29, 24.87], [-4.72, -1.08, 24.19], [-5.73, 4.03, 23.96], [-4.24, 1.66, 23.32], [-2.27, -1.43, 22.95], [-7.23, 2.82, 22.13], [-5.3, -0.09, 21.59], [-3.8, -2.53, 20.99], [-4.86, 2.53, 20.71], [-3.22, 0.18, 20.36], [-7.52, 3.41, 19.96]], "relaxed_positions_A": [[-10.89, 1.56, 6.96], [-12.45, 0.0, 6.68], [-12.46, 0.0, 8.88], [-10.9, 1.56, 9.07], [-10.9, 1.56, 11.23], [-12.46, 0.0, 11.23], [-12.6, -0.04, 13.48], [-10.92, 1.37, 13.32], [-10.92, 1.67, 15.45], [-12.37, -0.01, 15.72], [-12.49, 0.11, 17.94], [-10.86, 1.61, 17.65], [-7.78, -1.56, 6.96], [-9.34, -3.11, 6.68], [-9.34, -3.11, 8.88], [-7.78, -1.56, 9.07], [-7.79, -1.56, 11.23], [-9.34, -3.11, 11.23], [-9.36, -2.91, 13.36], [-7.6, -1.56, 13.37], [-7.95, -1.56, 15.54], [-9.34, -3.2, 15.54], [-9.44, -3.13, 17.77], [-7.83, -1.63, 17.69], [-7.78, 1.56, 6.96], [-9.34, 0.0, 6.68], [-9.34, 0.0, 8.88], [-7.78, 1.56, 9.07], [-7.79, 1.56, 11.23], [-9.34, 0.0, 11.23], [-9.37, -0.2, 13.4], [-7.95, 1.5, 13.54], [-7.78, 1.6, 15.83], [-9.36, 0.1, 15.61], [-9.44, -0.21, 17.78], [-7.83, 1.3, 18.09], [-7.78, 4.67, 6.96], [-9.34, 3.12, 6.68], [-9.34, 3.12, 8.88], [-7.78, 4.67, 9.07], [-7.79, 4.67, 11.23], [-9.34, 3.11, 11.23], [-9.48, 3.05, 13.42], [-7.78, 4.46, 13.36], [-7.72, 4.8, 15.52], [-9.29, 3.16, 15.65], [-9.14, 3.0, 17.91], [-7.79, 4.8, 17.62], [-4.67, -1.56, 6.96], [-6.22, -3.11, 6.68], [-6.23, -3.11, 8.88], [-4.67, -1.56, 9.07], [-4.67, -1.56, 11.23], [-6.23, -3.11, 11.23], [-6.15, -3.19, 13.48], [-4.68, -1.46, 13.38], [-4.72, -1.7, 15.54], [-6.32, -3.09, 15.75], [-6.2, -3.12, 18.17], [-4.66, -1.58, 17.65], [-4.67, 1.56, 6.96], [-6.22, 0.0, 6.68], [-6.23, 0.0, 8.88], [-4.67, 1.56, 9.07], [-4.67, 1.56, 11.23], [-6.23, 0.0, 11.23], [-6.23, 0.18, 13.35], [-4.56, 1.48, 13.54], [-4.65, 1.54, 15.81], [-6.26, -0.04, 15.65], [-6.21, -0.01, 17.81], [-4.79, 1.56, 18.11], [-14.01, -1.56, 6.96], [-6.22, 3.12, 6.68], [-6.23, 3.12, 8.88], [-14.01, -1.56, 9.07], [-14.01, -1.56, 11.23], [-6.23, 3.11, 11.23], [-6.26, 2.87, 13.35], [-14.15, -1.62, 13.34], [-14.05, -1.43, 15.5], [-6.2, 3.15, 15.55], [-6.38, 2.97, 17.73], [-14.12, -1.52, 17.72], [-10.89, -4.67, 6.96], [-3.11, 0.0, 6.68], [-3.11, 0.0, 8.88], [-10.9, -4.67, 9.07], [-10.9, -4.67, 11.23], [-3.11, 0.0, 11.23], [-2.93, -0.02, 13.38], [-10.86, -4.54, 13.4], [-10.97, -4.67, 15.61], [-3.19, -0.05, 15.55], [-3.2, 0.06, 17.76], [-1.63, 1.54, 17.81], [-10.89, -1.56, 6.96], [-12.45, -3.11, 6.68], [-12.46, -3.11, 8.88], [-10.9, -1.56, 9.07], [-10.9, -1.56, 11.23], [-12.46, -3.11, 11.23], [-12.54, -3.14, 13.39], [-11.06, -1.56, 13.56], [-10.83, -1.56, 15.86], [-12.5, -3.03, 15.66], [-3.21, 2.93, 17.8], [-11.05, -1.65, 18.11], [-7.78, -4.67, 6.96], [-15.56, 0.0, 6.68], [-9.34, -6.23, 8.88], [-7.78, -4.67, 9.07], [-7.79, -4.67, 11.23], [-15.57, 0.0, 11.23], [-15.73, -0.03, 13.47], [-7.88, -4.61, 13.33], [-7.7, -4.71, 15.52], [-9.34, -6.12, 15.75], [-9.42, -6.07, 18.18], [-7.81, -4.64, 17.63], [-7.06, -0.84, 31.82], [-11.12, 1.96, 31.36], [-9.62, -0.32, 30.74], [-7.6, -3.48, 30.6], [-12.29, 0.35, 29.93], [-7.16, -0.69, 29.52], [-5.96, -2.57, 28.59], [-10.23, 0.63, 28.17], [-8.72, -1.73, 27.52], [-12.88, 1.28, 27.28], [-8.25, 1.0, 26.61], [-6.29, -2.03, 26.26], [-11.31, 2.29, 25.32], [-9.34, -0.75, 24.97], [-7.83, -3.09, 24.26], [-8.9, 1.96, 24.03], [-7.38, -0.38, 23.32], [-5.38, -3.46, 23.01], [-10.45, 0.9, 21.98], [-8.48, -2.09, 21.63], [-13.1, 1.66, 21.04], [-8.08, 0.7, 20.64], [-6.5, -1.7, 20.26], [-10.75, 1.37, 19.59], [-10.17, -2.91, 31.82], [-14.23, -0.11, 31.36], [-12.74, -2.4, 30.74], [-1.37, 0.67, 30.6], [-6.06, 4.5, 29.93], [-10.27, -2.76, 29.52], [-9.07, -4.65, 28.59], [-13.35, -1.45, 28.17], [-2.49, 2.43, 27.52], [-6.65, 5.43, 27.28], [-11.37, -1.08, 26.61], [-9.4, -4.11, 26.26], [-14.42, 0.21, 25.32], [-12.46, -2.82, 24.97], [-1.58, 1.05, 24.29], [-11.98, -0.1, 24.03], [-10.47, -2.44, 23.32], [-8.42, -5.53, 23.04], [-13.49, -1.19, 22.01], [-2.18, 2.0, 21.63], [-6.81, 5.82, 21.17], [-11.11, -1.49, 20.46], [-9.51, -3.98, 20.27], [-13.89, -1.25, 19.59], [-3.94, 1.24, 31.82], [-8.0, 4.04, 31.36], [-6.51, 1.75, 30.74], [-4.48, -1.4, 30.6], [-9.18, 2.42, 29.93], [-4.04, 1.39, 29.52], [-2.84, -0.5, 28.59], [-7.12, 2.7, 28.17], [-5.6, 0.35, 27.52], [-9.77, 3.36, 27.28], [-5.14, 3.07, 26.61], [-3.17, 0.04, 26.26], [-8.19, 4.36, 25.32], [-6.23, 1.33, 24.97], [-4.72, -1.03, 24.28], [-5.74, 4.05, 24.04], [-4.23, 1.69, 23.4], [-2.26, -1.4, 23.04], [-7.28, 2.89, 22.13], [-5.32, -0.08, 21.64], [-3.8, -2.49, 21.04], [-4.88, 2.6, 20.83], [-3.22, 0.19, 20.39], [-7.51, 3.57, 19.94]], "largest_force_eV_per_A": 0.076}, "run_times": ["structure search with the learned potential PET-MAD and D3 (192 atoms): 220 s on 16 vCPUs (Intel Xeon).", "r²SCAN+rVV10 relaxation of a slab in our DFT code, 5 runs (72 to 192 atoms): 55 to 1,118 s each on 16 vCPUs (AMD EPYC, Intel Xeon).", "r²SCAN+rVV10 single point of a slab in our DFT code (192 atoms): 202 s on 60 vCPUs (Intel Xeon).", "r²SCAN+rVV10 single point of a slab in our DFT code, 2 runs (72 to 120 atoms): 44 to 115 s each on 16 vCPUs (AMD EPYC)."]}